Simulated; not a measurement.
{"formula": "K2CdAu4S4", "space_group": "Ibam", "property": "shifts of the vibrations at Γ with pressure", "method": {"name": "harmonic modes at Γ, from force constants by perturbation theory in r²SCAN, in cells with 2% less and more volume, with the shape and atoms relaxed", "program": "The DFT code, with our own scripts for the modes and their slopes", "known_error": "In our tests on 14 insulators without moments, half of 62 measured slopes, all under 10 cm⁻¹ per GPa, were met within 0.4, and nine in ten within 1.1."}, "notes": ["A Grüneisen parameter is −d ln ν/d ln V, and a slope is that times the frequency over the bulk modulus, both at zero pressure and 0 K.", "Under 50 cm⁻¹ neither a Grüneisen parameter nor a slope counts as a value, since a small error in the forces can change them much.", "In our tests, two codes' Grüneisen parameters differed by up to 0.15 for lines above 170 cm⁻¹, and mostly by up to 0.4 for those from 90 to 150, and none under 90 was compared. For a line near 90 cm⁻¹ that pressure softens fast, they were −5.9 and −4.4.", "Polar modes are taken at their transverse frequencies.", "The values leave out spin–orbit coupling.", "The remaining notes are on the crystal's structure and ground state.", "The gap in r²SCAN is typically 20 to 30% too narrow, by our tests.", "With spin–orbit coupling a gap in r²SCAN is usually too narrow, so it needn't be nearer the real one than the gap without."], "caution": "The crystal's structure or ground state is in some doubt; see the notes after the results.", "structure": {"cell": {"a": 7.027, "b": 10.628, "c": 14.737}, "sites": [["K", "8j", 0.1632, 0.152, 0], ["Cd", "4a", 0, 0, 0.25], ["Au", "8e", 0.25, 0.25, 0.25], ["Au", "8i", 0, 0.5, 0.1363], ["S", "16k", 0.2177, 0.1117, 0.3703]], "relaxed_in": "r²SCAN", "starting_structure": "a measured one from the Crystallography Open Database"}, "values": {"highest_mode_slope_cm-1_per_GPa": 5.5, "highest_mode_gruneisen_parameter": 0.49, "least_gruneisen_parameter_of_modes_from_50_cm-1": -0.3, "modes": [{"frequency_cm-1": 26, "symmetry": "B3u", "allowed_in": "infrared", "gruneisen_parameter": null, "slope_cm-1_per_GPa": null, "kinetic_energy_and_motion": "Au 88%"}, {"frequency_cm-1": 26, "symmetry": "B2g", "allowed_in": "Raman", "gruneisen_parameter": null, "slope_cm-1_per_GPa": null, "kinetic_energy_and_motion": "Cd 37%, Au 34%, S 17%"}, {"frequency_cm-1": 30, "symmetry": "B2u", "allowed_in": "infrared", "gruneisen_parameter": null, "slope_cm-1_per_GPa": null, "kinetic_energy_and_motion": "Au 77%"}, {"frequency_cm-1": 32, "symmetry": "B3g", "allowed_in": "Raman", "gruneisen_parameter": null, "slope_cm-1_per_GPa": null, "kinetic_energy_and_motion": "Au 62%, Cd 22%, S 15%"}, {"frequency_cm-1": 35, "symmetry": "Au", "allowed_in": "neither Raman nor infrared", "gruneisen_parameter": null, "slope_cm-1_per_GPa": null, "kinetic_energy_and_motion": "Au 85%"}, {"frequency_cm-1": 41, "symmetry": "B2u", "allowed_in": "infrared", "gruneisen_parameter": null, "slope_cm-1_per_GPa": null, "kinetic_energy_and_motion": "Au 62%, Cd 24%"}, {"frequency_cm-1": 41, "symmetry": "B3u", "allowed_in": "infrared", "gruneisen_parameter": null, "slope_cm-1_per_GPa": null, "kinetic_energy_and_motion": "Au 78%"}, {"frequency_cm-1": 42, "symmetry": "B1u", "allowed_in": "infrared", "gruneisen_parameter": null, "slope_cm-1_per_GPa": null, "kinetic_energy_and_motion": "Au 96%"}, {"frequency_cm-1": 42, "symmetry": "Au", "allowed_in": "neither Raman nor infrared", "gruneisen_parameter": null, "slope_cm-1_per_GPa": null, "kinetic_energy_and_motion": "Au 99%"}, {"frequency_cm-1": 43, "symmetry": "B1u", "allowed_in": "infrared", "gruneisen_parameter": null, "slope_cm-1_per_GPa": null, "kinetic_energy_and_motion": "Au 91%"}, {"frequency_cm-1": 43, "symmetry": "B1g", "allowed_in": "Raman", "gruneisen_parameter": null, "slope_cm-1_per_GPa": null, "kinetic_energy_and_motion": "Au 70%, Cd 16%"}, {"frequency_cm-1": 47, "symmetry": "B2u", "allowed_in": "infrared", "gruneisen_parameter": null, "slope_cm-1_per_GPa": null, "kinetic_energy_and_motion": "Au 86%"}, {"frequency_cm-1": 50, "symmetry": "B2g", "allowed_in": "Raman", "gruneisen_parameter": null, "slope_cm-1_per_GPa": null, "kinetic_energy_and_motion": "Au 73%, S 21%"}, {"frequency_cm-1": 51, "symmetry": "Au", "allowed_in": "neither Raman nor infrared", "gruneisen_parameter": 0.5, "slope_cm-1_per_GPa": 0.8, "kinetic_energy_and_motion": "Au 100%"}, {"frequency_cm-1": 53, "symmetry": "B3u", "allowed_in": "infrared", "gruneisen_parameter": 0.1, "slope_cm-1_per_GPa": 0.1, "kinetic_energy_and_motion": "Au 95%"}, {"frequency_cm-1": 53, "symmetry": "B3g", "allowed_in": "Raman", "gruneisen_parameter": -0.3, "slope_cm-1_per_GPa": -0.4, "kinetic_energy_and_motion": "Au 88%"}, {"frequency_cm-1": 53, "symmetry": "Ag", "allowed_in": "Raman", "gruneisen_parameter": -0.1, "slope_cm-1_per_GPa": -0.2, "kinetic_energy_and_motion": "Au 91%"}, {"frequency_cm-1": 64, "symmetry": "B2g", "allowed_in": "Raman", "gruneisen_parameter": 0.6, "slope_cm-1_per_GPa": 1.3, "kinetic_energy_and_motion": "Au 64%, Cd 31%"}, {"frequency_cm-1": 68, "symmetry": "B2u", "allowed_in": "infrared", "gruneisen_parameter": 0.8, "slope_cm-1_per_GPa": 1.6, "kinetic_energy_and_motion": "Au 67%, Cd 20%"}, {"frequency_cm-1": 72, "symmetry": "B1g", "allowed_in": "Raman", "gruneisen_parameter": 0.5, "slope_cm-1_per_GPa": 1.1, "kinetic_energy_and_motion": "Cd 51%, Au 28%"}, {"frequency_cm-1": 75, "symmetry": "B1u", "allowed_in": "infrared", "gruneisen_parameter": 0.8, "slope_cm-1_per_GPa": 1.9, "kinetic_energy_and_motion": "Au 41%, Cd 38%"}, {"frequency_cm-1": 75, "symmetry": "B3u", "allowed_in": "infrared", "gruneisen_parameter": 1.3, "slope_cm-1_per_GPa": 3.1, "kinetic_energy_and_motion": "K 42%, Cd 33%, Au 18%"}, {"frequency_cm-1": 77, "symmetry": "B3g", "allowed_in": "Raman", "gruneisen_parameter": 2.0, "slope_cm-1_per_GPa": 5.0, "kinetic_energy_and_motion": "K 45%, Cd 27%, Au 18%"}, {"frequency_cm-1": 78, "symmetry": "Au", "allowed_in": "neither Raman nor infrared", "gruneisen_parameter": 0.0, "slope_cm-1_per_GPa": 0.1, "kinetic_energy_and_motion": "Au 86%"}, {"frequency_cm-1": 82, "symmetry": "B1u", "allowed_in": "infrared", "gruneisen_parameter": 0.2, "slope_cm-1_per_GPa": 0.5, "kinetic_energy_and_motion": "Au 77%"}, {"frequency_cm-1": 82, "symmetry": "Ag", "allowed_in": "Raman", "gruneisen_parameter": 3.4, "slope_cm-1_per_GPa": 8.9, "kinetic_energy_and_motion": "K 91%"}, {"frequency_cm-1": 83, "symmetry": "B2u", "allowed_in": "infrared", "gruneisen_parameter": 0.0, "slope_cm-1_per_GPa": 0.0, "kinetic_energy_and_motion": "Au 75%"}, {"frequency_cm-1": 85, "symmetry": "B3u", "allowed_in": "infrared", "gruneisen_parameter": 1.2, "slope_cm-1_per_GPa": 3.3, "kinetic_energy_and_motion": "Au 50%, K 31%, Cd 16%"}, {"frequency_cm-1": 92, "symmetry": "B2u", "allowed_in": "infrared", "gruneisen_parameter": 3.6, "slope_cm-1_per_GPa": 10.7, "kinetic_energy_and_motion": "K 85%"}, {"frequency_cm-1": 94, "symmetry": "Au", "allowed_in": "neither Raman nor infrared", "gruneisen_parameter": 3.4, "slope_cm-1_per_GPa": 10.1, "kinetic_energy_and_motion": "K 90%"}, {"frequency_cm-1": 95, "symmetry": "B3u", "allowed_in": "infrared", "gruneisen_parameter": 2.2, "slope_cm-1_per_GPa": 6.8, "kinetic_energy_and_motion": "K 47%, Au 45%"}, {"frequency_cm-1": 102, "symmetry": "B1g", "allowed_in": "Raman", "gruneisen_parameter": 2.7, "slope_cm-1_per_GPa": 8.7, "kinetic_energy_and_motion": "K 94%"}, {"frequency_cm-1": 103, "symmetry": "B2g", "allowed_in": "Raman", "gruneisen_parameter": 3.3, "slope_cm-1_per_GPa": 10.9, "kinetic_energy_and_motion": "K 85%"}, {"frequency_cm-1": 103, "symmetry": "B3g", "allowed_in": "Raman", "gruneisen_parameter": 2.1, "slope_cm-1_per_GPa": 6.8, "kinetic_energy_and_motion": "K 51%, Cd 37%"}, {"frequency_cm-1": 110, "symmetry": "B3u", "allowed_in": "infrared", "gruneisen_parameter": 2.4, "slope_cm-1_per_GPa": 8.6, "kinetic_energy_and_motion": "K 64%, Cd 19%"}, {"frequency_cm-1": 110, "symmetry": "Ag", "allowed_in": "Raman", "gruneisen_parameter": 2.6, "slope_cm-1_per_GPa": 9.2, "kinetic_energy_and_motion": "K 97%"}, {"frequency_cm-1": 112, "symmetry": "B1u", "allowed_in": "infrared", "gruneisen_parameter": 2.7, "slope_cm-1_per_GPa": 9.6, "kinetic_energy_and_motion": "K 76%, Cd 19%"}, {"frequency_cm-1": 114, "symmetry": "B2u", "allowed_in": "infrared", "gruneisen_parameter": 2.7, "slope_cm-1_per_GPa": 9.7, "kinetic_energy_and_motion": "K 82%"}, {"frequency_cm-1": 127, "symmetry": "B1g", "allowed_in": "Raman", "gruneisen_parameter": 2.5, "slope_cm-1_per_GPa": 10.1, "kinetic_energy_and_motion": "K 88%"}, {"frequency_cm-1": 187, "symmetry": "B2g", "allowed_in": "Raman", "gruneisen_parameter": 0.91, "slope_cm-1_per_GPa": 5.5, "kinetic_energy_and_motion": "S 80%, Cd 17%"}, {"frequency_cm-1": 204, "symmetry": "B2u", "allowed_in": "infrared", "gruneisen_parameter": 0.95, "slope_cm-1_per_GPa": 6.2, "kinetic_energy_and_motion": "S 86%"}, {"frequency_cm-1": 207, "symmetry": "B3g", "allowed_in": "Raman", "gruneisen_parameter": 0.63, "slope_cm-1_per_GPa": 4.2, "kinetic_energy_and_motion": "S 85%"}, {"frequency_cm-1": 220, "symmetry": "Ag", "allowed_in": "Raman", "gruneisen_parameter": 0.91, "slope_cm-1_per_GPa": 6.4, "kinetic_energy_and_motion": "S 97%"}, {"frequency_cm-1": 221, "symmetry": "B1g", "allowed_in": "Raman", "gruneisen_parameter": 1.03, "slope_cm-1_per_GPa": 7.2, "kinetic_energy_and_motion": "S 80%, Cd 19%"}, {"frequency_cm-1": 223, "symmetry": "B3u", "allowed_in": "infrared", "gruneisen_parameter": 0.59, "slope_cm-1_per_GPa": 4.2, "kinetic_energy_and_motion": "S 88%"}, {"frequency_cm-1": 225, "symmetry": "Au", "allowed_in": "neither Raman nor infrared", "gruneisen_parameter": 0.63, "slope_cm-1_per_GPa": 4.5, "kinetic_energy_and_motion": "S 98%"}, {"frequency_cm-1": 226, "symmetry": "B1u", "allowed_in": "infrared", "gruneisen_parameter": 0.87, "slope_cm-1_per_GPa": 6.3, "kinetic_energy_and_motion": "S 82%, Cd 16%"}, {"frequency_cm-1": 296, "symmetry": "B2g", "allowed_in": "Raman", "gruneisen_parameter": 0.75, "slope_cm-1_per_GPa": 7.1, "kinetic_energy_and_motion": "S 86%; stretches Au–S"}, {"frequency_cm-1": 301, "symmetry": "B3g", "allowed_in": "Raman", "gruneisen_parameter": 0.76, "slope_cm-1_per_GPa": 7.3, "kinetic_energy_and_motion": "S 87%; stretches Au–S"}, {"frequency_cm-1": 309, "symmetry": "B1g", "allowed_in": "Raman", "gruneisen_parameter": 0.83, "slope_cm-1_per_GPa": 8.2, "kinetic_energy_and_motion": "S 99%; stretches Au–S"}, {"frequency_cm-1": 310, "symmetry": "B2u", "allowed_in": "infrared", "gruneisen_parameter": 0.74, "slope_cm-1_per_GPa": 7.3, "kinetic_energy_and_motion": "S 78%, Au 21%; stretches Au–S"}, {"frequency_cm-1": 312, "symmetry": "Ag", "allowed_in": "Raman", "gruneisen_parameter": 0.78, "slope_cm-1_per_GPa": 7.8, "kinetic_energy_and_motion": "S 100%; stretches Au–S"}, {"frequency_cm-1": 312, "symmetry": "B3u", "allowed_in": "infrared", "gruneisen_parameter": 0.74, "slope_cm-1_per_GPa": 7.3, "kinetic_energy_and_motion": "S 78%, Au 22%; stretches Au–S"}, {"frequency_cm-1": 315, "symmetry": "B1u", "allowed_in": "infrared", "gruneisen_parameter": 0.69, "slope_cm-1_per_GPa": 7.0, "kinetic_energy_and_motion": "S 89%; stretches Au–S"}, {"frequency_cm-1": 318, "symmetry": "Au", "allowed_in": "neither Raman nor infrared", "gruneisen_parameter": 0.69, "slope_cm-1_per_GPa": 7.0, "kinetic_energy_and_motion": "S 89%; stretches Au–S"}, {"frequency_cm-1": 346, "symmetry": "B3g", "allowed_in": "Raman", "gruneisen_parameter": 0.43, "slope_cm-1_per_GPa": 4.7, "kinetic_energy_and_motion": "S 91%; stretches Au–S"}, {"frequency_cm-1": 349, "symmetry": "B3u", "allowed_in": "infrared", "gruneisen_parameter": 0.52, "slope_cm-1_per_GPa": 5.8, "kinetic_energy_and_motion": "S 81%, Au 18%; stretches Au–S"}, {"frequency_cm-1": 350, "symmetry": "B2g", "allowed_in": "Raman", "gruneisen_parameter": 0.41, "slope_cm-1_per_GPa": 4.6, "kinetic_energy_and_motion": "S 92%; stretches Au–S"}, {"frequency_cm-1": 352, "symmetry": "B1u", "allowed_in": "infrared", "gruneisen_parameter": 0.44, "slope_cm-1_per_GPa": 5.0, "kinetic_energy_and_motion": "S 90%; stretches Au–S"}, {"frequency_cm-1": 353, "symmetry": "B2u", "allowed_in": "infrared", "gruneisen_parameter": 0.52, "slope_cm-1_per_GPa": 5.8, "kinetic_energy_and_motion": "S 82%, Au 18%; stretches Au–S"}, {"frequency_cm-1": 353, "symmetry": "Ag", "allowed_in": "Raman", "gruneisen_parameter": 0.47, "slope_cm-1_per_GPa": 5.3, "kinetic_energy_and_motion": "S 100%; stretches Au–S"}, {"frequency_cm-1": 353, "symmetry": "Au", "allowed_in": "neither Raman nor infrared", "gruneisen_parameter": 0.44, "slope_cm-1_per_GPa": 4.9, "kinetic_energy_and_motion": "S 91%; stretches Au–S"}, {"frequency_cm-1": 353, "symmetry": "B1g", "allowed_in": "Raman", "gruneisen_parameter": 0.49, "slope_cm-1_per_GPa": 5.5, "kinetic_energy_and_motion": "S 100%; stretches Au–S"}], "bulk_modulus_GPa": 31, "percent_change_of_axes_for_1_percent_of_volume": {"a": 0.18, "b": 0.51, "c": 0.31}}, "ground_state": {"method": "r²SCAN", "program": "dft", "energy_above_hull_meV_per_atom": 0, "magnetic_order": "none"}, "notes_on_the_results": {"notes": ["A separate calculation of its harmonic spectrum, by frozen waves, found no imaginary mode at its own wavevectors.", "The remaining notes are on the crystal's structure and ground state.", "The ground state's band edges weren't searched for again with spin–orbit coupling, so its gap with that may be too wide."]}, "run_times": {"this_property": ["r²SCAN relaxation in a fixed cell, 6 runs (22 atoms, 72 k-points): from 13 s (2 steps) to 27 s (3 steps) on 16 vCPUs (AMD EPYC), summing to 1.9 min.", "r²SCAN DFPT Γ-point phonons with their ground state, 3 runs (22 atoms, 32 k-points): 94 s to 4.1 min each on 16 vCPUs (Intel Xeon), summing to 7.7 min.", "Together these used 2.6 vCPU-hours."]}}